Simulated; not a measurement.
{"formula": "Zr2CoPdCu2In2", "space_group": "P-4m2", "property": "magnetic moments under pressure", "method": {"name": "r²SCAN, from cells of slightly less and more volume with the shape and atoms relaxed, at 0 K", "program": "dft", "known_error": "In our tests of r²SCAN on three strongly magnetic metals, the net moment's fall with pressure was within 12% of the measured one in two of them, but three times too small in YFe₂, and in 29 crystals whose d ln m/d ln V was 1 or more, another meta-GGA found no magnetic order in half, and typically differed by a factor of two in the rest."}, "notes": ["The remaining notes are on the crystal's structure and ground state.", "r²SCAN puts the magnetic metals Cr, Fe and Co too low in energy beside many of their compounds, so one that has been made can seem unstable, most of all where that element is among its competing phases.", "r²SCAN can give a metal moments that are too large, or that the real one lacks, and can choose the wrong order."], "structure": {"cell": {"a": 4.533, "c": 6.467}, "sites": [["Zr", "2g", 0, 0.5, 0.2425], ["Co", "1a", 0, 0, 0], ["Pd", "1c", 0.5, 0.5, 0.5], ["Cu", "1b", 0.5, 0.5, 0], ["Cu", "1d", 0, 0, 0.5], ["In", "2g", 0, 0.5, 0.7559]], "relaxed_in": "r²SCAN", "starting_structure": "a calculated one from the Open Quantum Materials Database"}, "values": {"log_moment_slope_with_log_volume": 0.88, "hydrostatic_bulk_modulus_GPa": 135}, "ground_state": {"method": "r²SCAN", "program": "dft", "energy_above_hull_meV_per_atom": 9, "magnetic_order": "antiferromagnetic"}, "notes_on_the_results": {"notes": ["With 2% less and more volume (steps of 0.02 in ln V), and the shape and atoms relaxed, in the same magnetic order, the pressure changes by +2.83 and −2.58 GPa, which is a bulk modulus of 135 GPa. Each 1% of volume changes a by 0.34% and c by 0.33%.", "The integral of the spin density's size, which is 0.26 μB per atom, changes by −1.80% when squeezed and by +1.73% when stretched, so d ln m/d ln V is 0.88."]}, "run_times": {"this_property": ["r²SCAN relaxation in a fixed cell, 6 runs (16 atoms, 336 k-points, spin-polarised): from 70 s to 2.6 min (both of those: 2 steps) on 16 vCPUs, summing to 11 min."]}}